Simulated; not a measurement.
{"formula": "SrPdSn2Ge", "space_group": "I4mm", "property": "relaxed structure and formation energy", "method": {"name": "r²SCAN", "program": "dft", "known_error": "On alloys and other crystals with few anions or none in our tests, it missed measured formation enthalpies by 0.05 eV per atom and volumes by 1.5% on average. Its competing phases and elements may have used any of our builds. Put on one zero, their energies agreed within 0.13 meV per atom in nine of ten, but about one magnetic run in fifty ended in another state."}, "notes": ["A learned potential took the relaxation's first steps, and DFT finished it. No distortion of lower symmetry was looked for, except any that an order of spins or orbitals brings, so the crystal may be unstable against one.", "The values with spin–orbit coupling rest on a further run, with no atom moved. All the others leave it out.", "The hull is built from a list of measured and predicted phases of these elements, in the same method. Most of those were relaxed by a learned potential and then loosely by DFT, which in a few left the potential's cell as it was.", "In our tests the cohesive energies of 22 transition metals missed by 0.4 eV per atom on average, and a compound carries its elements' errors in proportion.", "The states at the Fermi level are averaged over about 0.1 eV.", "Our list of phases has no other structure of this formula, so none was compared.", "r²SCAN puts grey tin, the reference for Sn, about 0.1 eV per atom too far below white tin, the metal (against the real difference in Mehl et al., arXiv:2010.07168). So a metal's formation energy can be about 0.1 eV too high for each Sn atom, as our fit to measured intermetallics also finds, with a wide scatter. That changes its energy above the hull only where elemental Sn is a competing phase."], "values": {"formation_energy_eV_per_atom": -0.583, "energy_above_hull_meV_per_atom": 0, "cohesive_energy_eV_per_atom": 3.84, "band_gap_eV": 0.0, "states_at_fermi_level_per_eV_per_atom": 0.3, "unenhanced_sommerfeld_coefficient_mJ_per_K2_per_mol_of_atoms": 0.71, "density_g_per_cm3": 6.9, "volume_Å3_per_atom": 24.25, "magnetic_order": "none", "formation_energy_with_spin_orbit_eV_per_atom": -0.581, "band_gap_with_spin_orbit_eV": 0.0, "states_at_fermi_level_with_spin_orbit_per_eV_per_atom": 0.3, "dimensions_of_bonding": 3, "is_polar": true, "nearest_neighbours_Å": {"Pd–Ge": 2.45, "Pd–Sn": 2.69, "Sr–Ge": 3.45}, "neighbours": {"Sr": "4 Ge at 3.45 Å, 8 Sn (4 at 3.57 and 4 at 3.66 Å) and 4 Pd at 3.64 Å", "Pd": "1 Ge at 2.45 Å, 4 Sn at 2.69 Å and 4 Sr at 3.64 Å", "Sn": "2 Pd at 2.69 Å, 2 Ge at 2.92 Å, 4 Sn at 3.32 Å and 4 Sr (2 at 3.57 and 2 at 3.66 Å) [distorted cuboctahedron]", "Ge": "1 Pd at 2.45 Å, 4 Sn at 2.92 Å and 4 Sr at 3.45 Å"}, "lowest_mixture_of_other_formulas": [{"formula": "SrPdSn3", "space_group": "I4mm", "share_of_atoms": 0.667, "formation_energy_eV_per_atom": -0.591, "structure_is_from": "the Materials Project"}, {"formula": "SrPdGe3", "space_group": "I4mm", "share_of_atoms": 0.333, "formation_energy_eV_per_atom": -0.561, "structure_is_from": "the Materials Project"}], "energy_above_that_mixture_meV_per_atom": -2}, "structure": {"cell": {"a": 4.694, "c": 11.005}, "sites": [["Sr", "2a", 0, 0, 0], ["Pd", "2a", 0, 0, 0.3633], ["Sn", "4b", 0, 0.5, 0.2445], ["Ge", "2a", 0, 0, 0.586]], "relaxed_in": "r²SCAN", "before_relaxation": {"source": "a calculated one from the Open Quantum Materials Database", "space_group": "I4mm", "cell": {"a": 4.748, "c": 11.04}, "sites": [["Sr", "2a", 0, 0, 0], ["Pd", "2a", 0, 0, 0.3636], ["Sn", "4b", 0, 0.5, 0.2448], ["Ge", "2a", 0, 0, 0.5874]]}}, "notes_on_the_results": {"notes": ["The formation energy is relative to fcc Sr (ferromagnetic in r²SCAN, unlike the real metal; the moments lower that metal by about 8 meV per Sr atom), fcc Pd (ferromagnetic in r²SCAN, unlike the real metal; the moments lower that metal by about 10 meV per Pd atom), grey Sn and diamond Ge.", "The relaxed crystal is itself among the listed phases, one from OQMD.", "No moments survive from a start with parallel spins."]}, "run_times": {"relaxation_and_ground_state": ["The learned potential PET-MAD, first guess at the structure, which DFT may not use (5 atoms): 14 s on 4 vCPUs (AMD EPYC).", "r²SCAN single point, 4 runs (5 atoms): from 8 s (75 k-points, spin-polarised) to 14 s (256 k-points, spin-polarised, light settings) on 4 vCPUs (AMD EPYC), summing to 45 s.", "r²SCAN relaxation (5 atoms, 400 k-points, 5 steps): 20 s on 4 vCPUs (AMD EPYC).", "r²SCAN single point with band energies (5 atoms, 400 k-points, bands at 153 k-points): 25 s on 4 vCPUs (AMD EPYC).", "r²SCAN single point with density of states (5 atoms, 147 k-points, 1,176-point k-mesh for the density of states): 17 s on 4 vCPUs (AMD EPYC).", "r²SCAN+SOC single point with density of states (5 atoms, 147 k-points, 1,176-point k-mesh for the density of states): 19 s on 16 vCPUs (AMD EPYC).", "Together these used 13 vCPU-minutes."]}}